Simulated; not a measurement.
{"material": "amorphous SiO₂/largely crystalline HfO₂ with an oxide layer of 50% Cs and 50% Gd", "family": "dipole layers between amorphous silica and largely crystalline hafnia", "design": {"dopant": "Gd", "codopant": "Cs", "share": 50}, "added_cations_1e14_per_cm2": {"Cs": 3.63, "Gd": 3.63}, "method": "Learned potentials made this structure. NEP89 quenched the two films, and PET-MAD relaxed them, and then, with every mass set to 25 u, melted the middle of the stack at 5000 K, held it at 3200 K for 4.5 ps, cooled it to 1400 K in 9 ps and then to 100 K, and relaxed it. r²SCAN in VASP at 420 eV (PAW, Γ point, dipole correction) then relaxed it for up to 12 steps, towards 0.12 eV/Å. Atoms tagged 0 stayed where the potentials put them, and those tagged 2 moved as one body. A threshold shift is the vacuum step of a blank, which is the same stack with a layer of HfO₂, less this stack's. The learned potential is poor for open 4f shells, so it melted Y in place of Gd, and only the DFT relaxation tells the two apart. There Gd is trivalent, with its 4f electrons held in the core, so their levels are left out of the gap. Our DFT code has no PAW file of Eu, Gd or Yb with 4f in the core, so VASP calculated these cells. The undoped ones are our DFT code's.", "check_against_measurements": "This method missed its check: for six elements, differences between mean shifts were 0.32 V off, where 0.25 was allowed and predicting no change gives 0.44. That supports a large change's direction, and not its size. The other quantities are unchecked. No measured shift was compared for Cs. Measured with Gd alone, in other stacks: about −0.35 V from a cap of unknown dose, though +0.11 V without the gate's silicon overlayer (Caraveo-Frescas et al., Applied Physics Letters, 2012).", "limits": "There is no silicon channel, gate metal or fixed charge, and the layer was put at the interface by hand. The potentials have no explicit long-range electrostatics. PET-MAD's energies favour large dipoles more than r²SCAN's do, so it probably exaggerates differences between layers. The slab's free faces can set its gap. The melt's height is fixed by an assumed volume for each oxide, which the added thickness mostly repeats.", "note": "This is one small glass. Its step scatters from glass to glass by 0.6 to 1.2 V, depending on the layer, so only the mean of many is a prediction. A state's shares are of its weight inside VASP's PAW spheres, and another division would give other shares.", "zero_of_the_shifts": "The blank only adds HfO₂ to HfO₂, which should shift nothing, yet its vacuum step lies 0.26 ± 0.05 V from that of the stack with no layer, for an unknown cause. So the zero of these shifts is unsure by about that much, and those from the blank were mostly more negative than the measured ones.", "threshold_shift_of_all_cells_V": {"mean": -1.103, "standard_error": 0.09, "cells": 126, "mean_from_the_stack_with_no_layer": -0.842}, "r2SCAN": {"vacuum_step_hafnia_less_silica_eV": 1.137, "slab_gap_eV": 2.902, "highest_filled_state_shares": {"Si": 0.0, "O": 0.91, "Hf": 0.08, "Cs": 0.0, "Gd": 0.01}, "lowest_empty_state_shares": {"Si": 0.27, "O": 0.57, "Hf": 0.07, "Cs": 0.04, "Gd": 0.05}, "threshold_shift_V": -1.989, "largest_force_left_eV_per_angstrom": 0.477, "dopants": {"Cs": {"effective_coordination_number": 5.37, "oxygen_bond_angstrom": 3.106, "share_of_its_oxygens_on_Si": 0.32, "share_of_its_oxygens_on_Hf": 0.68}, "Gd": {"effective_coordination_number": 5.3, "oxygen_bond_angstrom": 2.27, "share_of_its_oxygens_on_Si": 0.0, "share_of_its_oxygens_on_Hf": 0.95}}, "Si_O_Si_bridges": 46, "oxygens_on_one_Si": 4, "O_O_bonds": 0}, "structure_from_the_learned_potentials": {"cell_angstrom": [10.5, 10.5, 30.0], "elements": "Si O Si O O O O O O Si O O O O Si Si O Si O Si O O O O Si O Si Si O O Si O O Si Si Si O O O Si O Si O O O Si Si Si Si O O O O O O O O O O O Si Si O O Si O O Si O O O O O O O Hf Hf O O Hf O O O Hf O O Hf O Hf O O Hf O Hf O O Hf Hf O O Hf O O Hf O O O O Hf Hf Hf O O O O O Hf O Hf O O O O O O O O Hf Hf O O O Hf Hf Hf O O O O O O Hf Hf O Cs Cs O Gd O O O Gd Cs O O Gd O Gd Cs O", "tags": "0001010000110101000111100111100111110110010100100001100100011101111000111121211111212121212121111122121121212222111221222221121112212212122212221111111111111111", "positions_angstrom": [[9.522, 5.212, 6.474], [1.116, 10.161, 7.685], [8.882, 2.516, 6.467], [2.147, 9.658, 11.723], [2.77, 6.05, 5.642], [8.312, 3.155, 12.428], [8.828, 3.955, 5.69], [6.67, 3.954, 9.04], [2.35, 8.626, 5.76], [1.227, 9.735, 6.095], [0.567, 7.632, 12.434], [9.732, 5.359, 12.511], [7.623, 1.512, 6.2], [4.445, 8.251, 10.205], [9.323, 7.994, 6.414], [3.384, 4.42, 9.2], [2.025, 3.406, 5.379], [4.542, 7.228, 8.925], [2.175, 1.933, 7.43], [3.04, 0.39, 11.09], [8.257, 0.967, 10.867], [0.748, 1.814, 9.585], [2.431, 1.824, 11.589], [5.944, 7.46, 8.106], [6.15, 8.318, 6.726], [4.545, 0.395, 11.581], [9.712, 6.885, 11.954], [10.308, 8.081, 9.432], [2.881, 0.332, 9.479], [8.635, 5.38, 7.842], [1.447, 2.0, 5.973], [7.373, 9.05, 10.594], [6.184, 2.448, 10.976], [7.154, 8.353, 12.072], [9.466, 3.984, 11.697], [1.43, 2.753, 10.734], [1.71, 0.561, 5.252], [4.231, 3.08, 9.452], [5.964, 7.188, 11.939], [3.375, 7.465, 6.21], [9.518, 6.581, 5.632], [7.38, 1.908, 11.902], [7.717, 8.217, 6.306], [4.275, 5.735, 9.552], [3.365, 7.484, 7.835], [2.111, 4.739, 6.355], [1.799, 8.097, 11.462], [8.258, 4.146, 8.817], [6.875, 0.624, 7.366], [3.033, 4.495, 7.651], [9.944, 7.774, 7.92], [6.762, 1.434, 13.281], [0.341, 3.182, 11.835], [5.924, 9.937, 6.818], [8.842, 2.826, 8.065], [9.818, 9.558, 9.9], [4.935, 7.755, 5.755], [0.576, 4.932, 6.854], [10.242, 9.147, 5.726], [1.357, 7.929, 9.904], [8.32, 10.178, 9.859], [5.772, 2.688, 9.448], [5.98, 1.523, 8.359], [9.551, 6.964, 10.356], [4.45, 7.826, 11.813], [9.05, 4.289, 10.199], [8.428, 7.525, 12.623], [1.67, 0.915, 8.582], [10.326, 1.927, 6.095], [8.086, 10.448, 8.212], [2.076, 4.141, 10.154], [2.994, 7.035, 11.856], [4.204, 0.682, 14.894], [8.449, 8.759, 20.67], [1.415, 4.558, 24.744], [10.0, 2.274, 20.601], [8.42, 6.003, 23.214], [2.925, 6.769, 18.932], [8.361, 9.359, 17.179], [10.227, 7.652, 20.534], [9.871, 1.058, 18.99], [10.236, 6.412, 18.795], [6.664, 2.167, 22.738], [1.496, 5.186, 18.966], [1.409, 2.115, 24.681], [4.306, 8.755, 13.111], [3.164, 3.41, 24.32], [3.816, 9.118, 17.654], [6.665, 3.417, 24.324], [5.056, 3.39, 20.432], [4.918, 9.809, 24.74], [8.601, 4.905, 19.431], [10.162, 7.41, 22.723], [3.166, 7.526, 20.745], [7.375, 3.492, 18.756], [2.294, 5.306, 17.055], [4.962, 10.23, 19.218], [3.415, 2.292, 20.615], [6.668, 10.137, 22.927], [8.421, 9.815, 24.738], [6.76, 2.415, 20.457], [3.168, 4.881, 22.928], [4.794, 6.28, 21.145], [8.36, 10.082, 19.188], [10.165, 10.136, 22.916], [10.37, 3.844, 19.26], [3.163, 2.16, 22.732], [1.532, 8.79, 20.636], [4.918, 0.752, 23.218], [10.168, 8.664, 24.306], [1.416, 0.749, 23.205], [10.157, 2.164, 22.726], [4.626, 8.843, 20.546], [8.392, 0.974, 21.034], [8.564, 6.198, 21.031], [8.416, 2.122, 24.69], [4.918, 6.0, 23.217], [7.27, 6.322, 18.636], [3.17, 8.662, 24.31], [6.678, 7.415, 22.732], [3.172, 7.409, 22.728], [3.17, 10.133, 22.92], [4.912, 4.561, 24.748], [4.993, 0.897, 21.041], [2.539, 3.681, 19.544], [1.418, 7.367, 24.676], [6.653, 0.894, 18.981], [3.426, 7.047, 17.047], [7.08, 7.619, 17.168], [8.428, 7.371, 24.688], [6.667, 4.888, 22.934], [10.198, 8.961, 18.927], [8.416, 0.756, 23.212], [1.417, 5.995, 23.21], [5.258, 0.061, 13.402], [4.911, 2.118, 24.694], [8.434, 3.563, 21.008], [4.923, 7.368, 24.686], [8.418, 4.566, 24.745], [10.167, 4.882, 22.924], [6.496, 8.862, 18.763], [6.673, 8.665, 24.316], [10.164, 3.411, 24.316], [1.419, 9.809, 24.731], [4.823, 3.448, 17.395], [8.918, 1.69, 16.25], [0.941, 10.242, 16.841], [2.781, 9.922, 15.921], [8.605, 6.942, 16.136], [1.374, 6.152, 20.981], [2.075, 7.844, 15.831], [6.577, 7.438, 20.525], [1.898, 5.098, 14.089], [5.317, 6.87, 16.395], [3.363, 1.004, 18.963], [10.262, 8.183, 16.913], [1.374, 1.343, 20.968], [1.317, 10.456, 19.099], [6.914, 5.342, 14.209], [6.872, 9.357, 13.256]]}, "structure_after_r2SCAN": {"cell_angstrom": [10.5, 10.5, 30.0], "elements": "Si O Si O O O O O O Si O O O O Si Si O Si O Si O O O O Si O Si Si O O Si O O Si Si Si O O O Si O Si O O O Si Si Si Si O O O O O O O O O O O Si Si O O Si O O Si O O O O O O O Hf Hf O O Hf O O O Hf O O Hf O Hf O O Hf O Hf O O Hf Hf O O Hf O O Hf O O O O Hf Hf Hf O O O O O Hf O Hf O O O O O O O O Hf Hf O O O Hf Hf Hf O O O O O O Hf Hf O Cs Cs O Gd O O O Gd Cs O O Gd O Gd Cs O", "tags": "0001010000110101000111100111100111110110010100100001100100011101111000111121211111212121212121111122121121212222111221222221121112212212122212221111111111111111", "positions_angstrom": [[9.522, 5.212, 6.474], [1.116, 10.161, 7.685], [8.882, 2.516, 6.467], [2.146, 9.582, 11.711], [2.77, 6.05, 5.642], [8.329, 3.009, 12.401], [8.828, 3.955, 5.69], [6.67, 3.954, 9.04], [2.35, 8.626, 5.76], [1.227, 9.735, 6.095], [0.542, 7.588, 12.404], [9.729, 5.267, 12.507], [7.623, 1.512, 6.2], [4.433, 8.246, 10.201], [9.323, 7.994, 6.414], [3.38, 4.413, 9.205], [2.025, 3.406, 5.379], [4.542, 7.228, 8.925], [2.175, 1.933, 7.43], [3.04, 0.327, 11.114], [8.179, 0.858, 10.872], [0.74, 1.804, 9.569], [2.422, 1.77, 11.592], [5.944, 7.46, 8.106], [6.15, 8.318, 6.726], [4.507, 0.301, 11.699], [9.715, 6.785, 11.955], [10.306, 8.033, 9.446], [2.879, 0.327, 9.489], [8.635, 5.38, 7.842], [1.447, 2.0, 5.973], [7.382, 8.92, 10.506], [6.168, 2.416, 10.974], [7.155, 8.23, 11.987], [9.451, 3.901, 11.701], [1.441, 2.717, 10.736], [1.71, 0.561, 5.252], [4.236, 3.079, 9.437], [5.95, 7.094, 11.84], [3.375, 7.465, 6.21], [9.518, 6.581, 5.632], [7.328, 1.809, 11.913], [7.717, 8.217, 6.306], [4.279, 5.728, 9.535], [3.365, 7.484, 7.835], [2.111, 4.739, 6.355], [1.789, 8.021, 11.451], [8.258, 4.146, 8.817], [6.875, 0.624, 7.366], [3.033, 4.495, 7.651], [9.944, 7.774, 7.92], [6.666, 1.36, 13.278], [0.325, 3.104, 11.808], [5.924, 9.937, 6.818], [8.842, 2.826, 8.065], [9.822, 9.52, 9.902], [4.935, 7.755, 5.755], [0.576, 4.932, 6.854], [10.242, 9.147, 5.726], [1.359, 7.88, 9.88], [8.309, 10.102, 9.847], [5.774, 2.684, 9.451], [5.98, 1.523, 8.359], [9.562, 6.894, 10.344], [4.431, 7.73, 11.797], [9.028, 4.248, 10.207], [8.399, 7.399, 12.585], [1.67, 0.915, 8.582], [10.326, 1.927, 6.095], [8.086, 10.448, 8.212], [2.078, 4.105, 10.148], [2.981, 6.956, 11.79], [4.541, -0.006, 15.221], [9.19, 7.2, 20.766], [2.156, 2.967, 24.83], [10.75, 0.716, 20.717], [9.161, 4.412, 23.3], [3.638, 5.288, 19.005], [9.064, 7.858, 17.29], [10.954, 6.097, 20.649], [10.618, -0.5, 19.11], [10.959, 4.854, 18.907], [7.404, 0.576, 22.824], [2.234, 3.678, 19.082], [2.149, 0.523, 24.767], [4.314, 8.575, 13.162], [3.904, 1.819, 24.406], [4.42, 7.701, 17.714], [7.406, 1.826, 24.41], [5.832, 1.835, 20.542], [5.659, 8.217, 24.826], [9.377, 3.341, 19.553], [10.903, 5.819, 22.809], [3.892, 5.965, 20.852], [8.164, 1.927, 18.859], [2.919, 3.913, 17.131], [5.703, 8.722, 19.329], [4.172, 0.789, 20.713], [7.409, 8.546, 23.013], [9.162, 8.224, 24.824], [7.518, 0.852, 20.574], [3.909, 3.29, 23.014], [5.496, 4.711, 21.226], [9.11, 8.545, 19.33], [10.905, 8.545, 23.003], [11.145, 2.291, 19.401], [3.904, 0.569, 22.819], [2.245, 7.219, 20.744], [5.659, -0.84, 23.304], [10.909, 7.072, 24.392], [2.156, -0.843, 23.292], [10.898, 0.573, 22.813], [5.304, 7.298, 20.589], [9.139, -0.598, 21.124], [9.305, 4.629, 21.127], [9.157, 0.531, 24.776], [5.659, 4.408, 23.303], [8.067, 4.768, 18.684], [3.91, 7.071, 24.397], [7.419, 5.824, 22.818], [3.912, 5.817, 22.814], [3.911, 8.542, 23.006], [5.653, 2.969, 24.834], [5.734, -0.657, 21.127], [3.317, 2.182, 19.62], [2.158, 5.776, 24.762], [7.414, -0.655, 19.086], [4.082, 5.66, 17.133], [7.826, 6.096, 17.282], [9.168, 5.78, 24.775], [7.408, 3.296, 23.021], [10.926, 7.418, 19.033], [9.157, -0.836, 23.298], [2.158, 4.403, 23.296], [5.301, -0.133, 13.503], [5.652, 0.526, 24.78], [9.182, 1.99, 21.114], [5.664, 5.776, 24.773], [9.158, 2.974, 24.831], [10.908, 3.29, 23.01], [7.197, 7.318, 18.842], [7.414, 7.074, 24.402], [10.904, 1.82, 24.402], [2.16, 8.217, 24.817], [5.562, 2.131, 17.526], [9.487, 0.335, 16.6], [1.634, 8.783, 16.878], [3.477, 8.602, 15.924], [9.286, 5.496, 16.09], [2.12, 4.59, 21.06], [2.822, 6.435, 15.816], [7.292, 5.858, 20.609], [1.298, 3.946, 14.791], [5.993, 5.516, 16.534], [4.148, -0.469, 19.068], [10.968, 6.764, 16.985], [2.131, -0.187, 21.042], [2.115, 8.905, 19.204], [6.636, 4.927, 13.87], [6.901, 9.258, 13.159]]}, "run_times": ["melt and quench of 2 cells with the learned potential PET-MAD, 64 runs (160 atoms): 2,176 to 5,678 s each on 4 vCPUs (AMD EPYC, Intel Xeon).", "r²SCAN relaxation in VASP, 126 runs (160 atoms): 1,190 to 7,216 s each on 16 vCPUs (AMD EPYC, Intel Xeon).", "HSE06 single point in VASP, 4 runs (160 atoms): 1,273 to 1,780 s each on 16 vCPUs (AMD EPYC, Intel Xeon)."]}